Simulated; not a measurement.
{"formula": "K2PdPtBr6", "space_group": "Fm-3m", "property": "relaxed structure and formation energy", "method": {"name": "r²SCAN+rVV10", "program": "dft"}, "notes": ["A learned potential took the relaxation's first steps, and DFT finished it. No distortion of lower symmetry was looked for, except any that an order of spins or orbitals brings, so the crystal may be unstable against one.", "The values with spin–orbit coupling rest on a further run, with no atom moved. All the others leave it out.", "The hull is built from a list of measured and predicted phases of these elements, in the same method. Most of those were relaxed by a learned potential and then loosely by DFT, which in a few left the potential's cell as it was.", "In our tests the cohesive energies of 22 transition metals missed by 0.4 eV per atom on average, and a compound carries its elements' errors in proportion.", "The states at the Fermi level are averaged over about 0.1 eV.", "The formation energy is relative to bcc K, fcc Pd (ferromagnetic in r²SCAN+rVV10, unlike the real metal; the moments lower that metal by about 10 meV per Pd atom), fcc Pt and solid Br₂.", "Our list of phases has no other structure of this formula, so none was compared."], "caution": "Some of these results are doubtful; see the notes after them.", "structure": {"cell": {"a": 10.342}, "sites": [["K", "8c", 0.25, 0.25, 0.25], ["Pd", "4a", 0, 0, 0], ["Pt", "4b", 0.5, 0.5, 0.5], ["Br", "24e", 0.2534, 0, 0]], "relaxed_in": "r²SCAN+rVV10", "before_relaxation": {"source": "a calculated one from the Open Quantum Materials Database", "space_group": "Fm-3m", "cell": {"a": 10.49}, "sites": [["K", "8c", 0.25, 0.25, 0.25], ["Pd", "4a", 0, 0, 0], ["Pt", "4b", 0.5, 0.5, 0.5], ["Br", "24e", 0.2534, 0, 0]]}}, "values": {"formation_energy_eV_per_atom": -0.969, "energy_above_hull_meV_per_atom": 71, "cohesive_energy_eV_per_atom": 3.1, "band_gap_eV": 0.0, "states_at_fermi_level_per_eV_per_atom": 0.21, "unenhanced_sommerfeld_coefficient_mJ_per_K2_per_mol_of_atoms": 0.49, "density_g_per_cm3": 5.16, "volume_Å3_per_atom": 27.66, "magnetic_order": "none", "list_of_orders": [{"order": "spins opposed in 2/3 of the Pd–Pd pairs at 7.31 Å (0.3 μB on Pd)", "energy_meV_per_magnetic_atom": -31}, {"order": "Pd opposed to Pt (spins opposed in all of the Pd–Pt pairs at 5.17 Å and none of the Pd–Pd pairs at 7.31 Å) (0.3 μB on Pd and 0.2 μB on Pt)", "energy_meV_per_magnetic_atom": -28}, {"order": "parallel spins (0.3 μB on Pd)", "energy_meV_per_magnetic_atom": -28}, {"order": "no moments", "energy_meV_per_magnetic_atom": 0}], "formation_energy_with_spin_orbit_eV_per_atom": -0.962, "band_gap_with_spin_orbit_eV": 0.0, "states_at_fermi_level_with_spin_orbit_per_eV_per_atom": 0.21, "dimensions_of_bonding": 3, "is_polar": false, "nearest_neighbours_Å": {"Pt–Br": 2.55, "Pd–Br": 2.62, "K–Br": 3.66}, "neighbours": {"K": "12 Br at 3.66 Å [KBr₁₂ cuboctahedron]", "Pd": "6 Br at 2.62 Å [PdBr₆ octahedron]", "Pt": "6 Br at 2.55 Å [PtBr₆ octahedron]", "Br": "1 Pt at 2.55 Å, 1 Pd at 2.62 Å (Pt–Br–Pd 180°) and 4 K at 3.66 Å"}, "lowest_mixture_of_other_formulas": [{"formula": "K2PtBr6", "space_group": "P4/mnc", "share_of_atoms": 0.554, "formation_energy_eV_per_atom": -1.149, "structure_is_by_analogy": true}, {"formula": "K2PdBr4", "space_group": "P4/mmm", "share_of_atoms": 0.269, "formation_energy_eV_per_atom": -1.32, "structure_is_from": "the Materials Project"}, {"formula": "PdBr2", "space_group": "P2_1/c", "share_of_atoms": 0.115, "formation_energy_eV_per_atom": -0.4, "structure_is_by_analogy": true}, {"formula": "Pd3Pt5", "space_group": "R-3m", "share_of_atoms": 0.061, "formation_energy_eV_per_atom": -0.036, "structure_is_from": "Alexandria"}], "energy_above_that_mixture_meV_per_atom": 71}, "notes_on_the_results": {"notes": ["Through its 6 Br, Pd shares corners with 6 Pt. Through its 6 Br, Pt shares corners with 6 Pd. That count leaves out K.", "This is the lowest state found from six collinear starts. The list's distances and energies, per Pd, are from rougher runs with fewer k-points, on the structure relaxed from parallel spins. With the two compared states relaxed and with the full k-points, the lowest of them loses its moments.", "It has no gap, as the valence and conduction bands overlap, by at least 0.54 eV.", "With spin–orbit coupling it has no gap, as the valence and conduction bands overlap by at least 0.60 eV. Without it there is none, as they overlap by at least 0.54 eV. The two overlaps come from different k-points, so a change in them needn't all be the coupling's.", "In our runs, under 1% of the halogen-rich crystals that began from a measured structure were metals without moments. So the real crystal may distort, split its valences or take moments, and have a gap, though HSE06 seldom opened one in such a metal's own structure."], "on_the_method": {"known_error": "On compounds with a large volume per atom in our tests, it missed measured formation enthalpies by 0.06 eV per atom and volumes by 1.7% on average. Its competing phases and elements may have used any of our builds. Put on one zero, their energies agreed within 0.13 meV per atom in nine of ten, but about one magnetic run in fifty ended in another state."}}, "run_times": {"relaxation_and_ground_state": ["The learned potential PET-MAD, first guess at the structure, which DFT may not use (10 atoms): 10 s on 4 vCPUs (Intel Xeon).", "r²SCAN+rVV10 single point, 11 runs: from 5 s (10 atoms, 4×4×4 k-mesh, light settings) to 23 s (20 atoms, 32 k-points, spin-polarised, light settings) on 4 vCPUs (Intel Xeon), summing to 2.5 min.", "r²SCAN+rVV10 single point, 11 runs (spin-polarised): from 6 s (10 atoms, 432 k-points) to 37 s (20 atoms, 216 k-points) on 16 vCPUs (Intel Xeon), summing to 3.2 min.", "r²SCAN+rVV10 relaxation, 2 runs (10 atoms, 5 steps): 15 s (4×4×4 k-mesh) and 23 s (5×5×5 k-mesh) on 4 vCPUs (Intel Xeon).", "r²SCAN+rVV10 single point, 8 runs (spin-polarised): from 19 s (20 atoms, 32 k-points, light settings) to 5.4 min (20 atoms, 245 k-points) on 16 vCPUs (Intel Xeon), summing to 14 min.", "r²SCAN+rVV10 single point with band energies, 2 runs (10 atoms, 6×6×6 k-mesh): 7 s (bands at 109 k-points) and 8 s (bands at 47 k-points) on 16 vCPUs (Intel Xeon).", "r²SCAN+rVV10 single point with band energies (10 atoms, 6×6×6 k-mesh, bands at 6 k-points): 9 s on 4 vCPUs (Intel Xeon).", "r²SCAN+rVV10 single point with density of states (10 atoms, 4×4×4 k-mesh, 8×8×8 k-mesh for the density of states): 11 s on 4 vCPUs (Intel Xeon).", "r²SCAN+rVV10+SOC single point with density of states (10 atoms, 4×4×4 k-mesh, 8×8×8 k-mesh for the density of states): 8 s on 16 vCPUs (Intel Xeon).", "r²SCAN+rVV10+SOC single point with band energies (10 atoms, 4×4×4 k-mesh, bands at 9 k-points): 8 s on 16 vCPUs (Intel Xeon).", "Together these used 4.9 vCPU-hours."]}}